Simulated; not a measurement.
{"material": "amorphous Mg₀.₇Hf₀.₃O₁.₃ on monolayer MoS₂", "family": "amorphous insulators on monolayer channels", "design": {"channel": "MoS2", "host": "Mg", "guest": "Hf", "share": 0.3, "nitrogen": 0}, "what": "one cell of amorphous Mg₀.₇Hf₀.₃O₁.₃", "formula": "Hf15Mg35O65", "method": "Quenched from the melt with the learned potential PET-MAD, which also gave the vibrations, and relaxed with its cell in r²SCAN (our DFT code). The gap with vibrations is from one snapshot, so its difference from the gap at rest is noisy. A gap is at Γ. It passes over one filled level for every 20 anions, and up to as many empty ones that are spread over fewer than ten atoms. The optical permittivity is from r²SCAN in VASP.", "check_against_measurements": {"summary": "This method failed its check, against 20 barriers for holes by photoemission on MoS₂ and WS₂ of one or more layers. A change of insulator was 1.31 eV off (root mean square), where 0.5 was allowed and predicting no change gives 1.28. The values were 1.0 eV off, and the worst, one each of TiO₂ and ZnO, 2.5 eV. Three changes of channel on silica were 0.95 eV off, against 0.57. Six conduction edges by internal photoemission were from 0.4 eV too low to 1.4 eV too high. These figures are from before hydrogen was tethered to the anions in the melt. The channel's gap, which the barrier for electrons subtracts, is unchecked, as are the density, the permittivity and the bonds.", "properties": {}}, "caveats": ["By our own rule, a cell is partly crystallised if its cations' strongest Bragg peak is over half a perfect crystal's. Glassy ones have 0.15 to 0.4 of it, and some lie between.", "The hybrid's gaps of these glasses can miss those of real films by about 2 eV either way. Silica's is 9.9 eV against a measured 8.9 (Afanas'ev and Stesmans, 2000)."], "quench_ps": 14.4, "partly_crystallised": false, "density_g_cm3": 5.499, "optical_permittivity_zz": 3.333, "gap_ev": {"r2scan": 4.229, "hse06": 5.205, "dielectric_dependent_pbe0": 6.413, "dielectric_dependent_pbe0_with_vibrations": 6.152}, "cations": {"Hf": {"anions_around": 6.133, "median_bond_angstrom": 2.094}, "Mg": {"anions_around": 4.857, "median_bond_angstrom": 2.045}}, "largest_force_left_ev_angstrom": 0.016, "structure_from_learned_potential": {"lattice_angstrom": [[11.143, 0.0, 0.0], [0.0, 11.143, 0.0], [0.0, 0.0, 11.143]], "sites_fractional": [["Mg", 0.5497, 0.3548, 0.1304], ["Hf", 0.6774, 0.6809, 0.8154], ["Hf", 0.4673, 0.8393, 0.965], ["Hf", 0.8399, 0.2348, 0.3842], ["Mg", 0.2631, 0.0884, 0.479], ["O", 0.1172, 0.9811, 0.4427], ["O", 0.6621, 0.2007, 0.4702], ["O", 0.5386, 0.5548, 0.7896], ["Mg", 0.8794, 0.7384, 0.2324], ["Mg", 0.9438, 0.0522, 0.1884], ["O", 0.7721, 0.8422, 0.8341], ["O", 0.6268, 0.1862, 0.1], ["Hf", 0.6607, 0.0225, 0.1779], ["O", 0.9764, 0.4929, 0.6869], ["O", 0.1066, 0.99, 0.1365], ["O", 0.9783, 0.2047, 0.279], ["O", 0.378, 0.2316, 0.489], ["O", 0.1615, 0.1022, 0.6372], ["O", 0.2623, 0.0802, 0.2982], ["Hf", 0.6243, 0.6767, 0.1575], ["O", 0.3197, 0.8183, 0.3853], ["Mg", 0.7794, 0.516, 0.3498], ["Hf", 0.9022, 0.4156, 0.8467], ["Hf", 0.9999, 0.0029, 0.5732], ["Mg", 0.8449, 0.4298, 0.142], ["Mg", 0.7995, 0.172, 0.6996], ["Mg", 0.147, 0.7757, 0.7412], ["O", 0.0451, 0.4902, 0.9419], ["O", 0.5679, 0.6855, 0.3288], ["Hf", 0.1473, 0.5009, 0.6322], ["O", 0.8241, 0.6782, 0.4064], ["Mg", 0.4154, 0.1576, 0.2598], ["Mg", 0.0612, 0.2526, 0.6461], ["O", 0.2318, 0.6183, 0.7377], ["O", 0.599, 0.9796, 0.9917], ["O", 0.1258, 0.3544, 0.5176], ["O", 0.7505, 0.6821, 0.6459], ["Mg", 0.1477, 0.2018, 0.2331], ["O", 0.6571, 0.0479, 0.6435], ["Mg", 0.8558, 0.8412, 0.6845], ["O", 0.5135, 0.5397, 0.1106], ["Mg", 0.3373, 0.394, 0.3745], ["O", 0.3004, 0.8547, 0.7186], ["Mg", 0.9811, 0.0759, 0.8843], ["Mg", 0.4672, 0.8671, 0.607], ["O", 0.9155, 0.1735, 0.547], ["O", 0.8169, 0.3537, 0.9934], ["O", 0.8543, 0.9128, 0.5148], ["O", 0.6283, 0.7327, 0.9842], ["Mg", 0.1323, 0.4193, 0.1066], ["Mg", 0.3962, 0.6922, 0.7505], ["O", 0.0962, 0.7464, 0.9022], ["O", 0.3657, 0.9857, 0.9324], ["O", 0.9958, 0.4835, 0.2092], ["O", 0.477, 0.6863, 0.5784], ["O", 0.274, 0.5095, 0.0434], ["Mg", 0.9821, 0.7492, 0.4672], ["Mg", 0.6009, 0.3486, 0.396], ["O", 0.5345, 0.8269, 0.7846], ["O", 0.4733, 0.3251, 0.2844], ["O", 0.6714, 0.1664, 0.8459], ["O", 0.2149, 0.7658, 0.1534], ["O", 0.511, 0.339, 0.9486], ["O", 0.6536, 0.5039, 0.4891], ["O", 0.199, 0.3527, 0.7407], ["Mg", 0.9553, 0.6524, 0.9505], ["Mg", 0.8165, 0.4849, 0.5978], ["O", 0.8588, 0.0468, 0.0297], ["Hf", 0.6585, 0.7055, 0.4846], ["Mg", 0.6596, 0.9799, 0.8069], ["Mg", 0.1968, 0.6009, 0.9134], ["O", 0.1001, 0.5965, 0.4757], ["O", 0.3357, 0.4859, 0.5465], ["O", 0.374, 0.6861, 0.9329], ["Mg", 0.7649, 0.1924, 0.9911], ["O", 0.4614, 0.7894, 0.1452], ["O", 0.9089, 0.02, 0.737], ["Hf", 0.4969, 0.1496, 0.9556], ["Mg", 0.4463, 0.5072, 0.9468], ["Mg", 0.4818, 0.8523, 0.3261], ["Mg", 0.1421, 0.2721, 0.8882], ["O", 0.7207, 0.8474, 0.1801], ["O", 0.5144, 0.3353, 0.6554], ["O", 0.8926, 0.4109, 0.4434], ["Mg", 0.7112, 0.005, 0.4732], ["O", 0.1396, 0.2474, 0.0597], ["O", 0.3964, 0.024, 0.5866], ["O", 0.7396, 0.3551, 0.2762], ["O", 0.1583, 0.0836, 0.8756], ["O", 0.7739, 0.5866, 0.1857], ["O", 0.9761, 0.2481, 0.8136], ["O", 0.0224, 0.811, 0.3072], ["Mg", 0.3368, 0.6525, 0.4572], ["Hf", 0.5194, 0.1614, 0.5976], ["Hf", 0.0619, 0.4497, 0.3727], ["Mg", 0.6141, 0.3466, 0.8028], ["O", 0.3235, 0.5639, 0.3094], ["O", 0.427, 0.1516, 0.7761], ["O", 0.3824, 0.1645, 0.0859], ["O", 0.7877, 0.068, 0.3001], ["O", 0.8136, 0.581, 0.875], ["O", 0.5239, 0.018, 0.2803], ["O", 0.1906, 0.3623, 0.2821], ["Hf", 0.339, 0.6378, 0.1549], ["Hf", 0.1809, 0.897, 0.2941], ["O", 0.5933, 0.8725, 0.4759], ["O", 0.7708, 0.364, 0.7213], ["Hf", 0.2895, 0.0298, 0.7558], ["Mg", 0.3337, 0.3282, 0.6307], ["Mg", 0.0861, 0.8305, 0.0552], ["Mg", 0.7906, 0.8686, 0.0073], ["Mg", 0.2307, 0.084, 0.0387], ["Mg", 0.5103, 0.5086, 0.6097], ["O", 0.0253, 0.8198, 0.6303], ["O", 0.9226, 0.7734, 0.0668]]}, "structure_after_r2scan": {"lattice_angstrom": [[11.138, 0.123, 0.06], [0.123, 10.956, 0.096], [0.06, 0.096, 11.307]], "sites_fractional": [["Mg", 0.5071, 0.3447, 0.1239], ["Hf", 0.6779, 0.6847, 0.8109], ["Hf", 0.4646, 0.8362, 0.9635], ["Hf", 0.8509, 0.2281, 0.3883], ["Mg", 0.2685, 0.0754, 0.4855], ["O", 0.1272, 0.9498, 0.4603], ["O", 0.668, 0.1954, 0.4784], ["O", 0.5515, 0.5491, 0.7882], ["Mg", 0.8675, 0.7435, 0.2304], ["Mg", 0.9413, 0.0186, 0.2053], ["O", 0.7707, 0.8447, 0.8369], ["O", 0.6225, 0.1906, 0.0935], ["Hf", 0.6611, 0.0267, 0.1763], ["O", 0.9836, 0.4769, 0.6784], ["O", 0.1169, 0.994, 0.1345], ["O", 0.9812, 0.1731, 0.2882], ["O", 0.3786, 0.2265, 0.4989], ["O", 0.1642, 0.1065, 0.6339], ["O", 0.2581, 0.0746, 0.3068], ["Hf", 0.6149, 0.6686, 0.158], ["O", 0.323, 0.8087, 0.3674], ["Mg", 0.7977, 0.5117, 0.3472], ["Hf", 0.9034, 0.4218, 0.8443], ["Hf", 0.0084, 0.0062, 0.5842], ["Mg", 0.8422, 0.4249, 0.1413], ["Mg", 0.8211, 0.1883, 0.7115], ["Mg", 0.1356, 0.78, 0.7523], ["O", 0.0494, 0.4859, 0.9368], ["O", 0.5506, 0.672, 0.3286], ["Hf", 0.1521, 0.5138, 0.6238], ["O", 0.8273, 0.6819, 0.4001], ["Mg", 0.4058, 0.1555, 0.2592], ["Mg", 0.0694, 0.268, 0.6383], ["O", 0.2273, 0.6226, 0.7387], ["O", 0.5984, 0.9782, 0.9884], ["O", 0.1497, 0.3673, 0.5071], ["O", 0.738, 0.7062, 0.6396], ["Mg", 0.1392, 0.1892, 0.2236], ["O", 0.6408, 0.0151, 0.641], ["Mg", 0.8441, 0.8536, 0.6807], ["O", 0.5032, 0.5324, 0.1154], ["Mg", 0.3263, 0.3761, 0.3891], ["O", 0.2859, 0.8592, 0.7373], ["Mg", 0.9809, 0.0741, 0.8892], ["Mg", 0.5156, 0.8789, 0.6115], ["O", 0.926, 0.1841, 0.5552], ["O", 0.8188, 0.3577, 0.9904], ["O", 0.8639, 0.9295, 0.5115], ["O", 0.6235, 0.7211, 0.9832], ["Mg", 0.1299, 0.4156, 0.1044], ["Mg", 0.3887, 0.7057, 0.743], ["O", 0.0976, 0.7478, 0.9139], ["O", 0.3676, 0.9938, 0.9367], ["O", 0.9936, 0.4841, 0.2088], ["O", 0.4848, 0.6931, 0.5792], ["O", 0.2675, 0.5162, 0.0561], ["Mg", 0.9779, 0.7747, 0.4623], ["Mg", 0.6061, 0.344, 0.3889], ["O", 0.5321, 0.8265, 0.7875], ["O", 0.4686, 0.3206, 0.2911], ["O", 0.6759, 0.1691, 0.841], ["O", 0.1998, 0.7566, 0.1661], ["O", 0.503, 0.3423, 0.9411], ["O", 0.6659, 0.4995, 0.4876], ["O", 0.1995, 0.3551, 0.7367], ["Mg", 0.9569, 0.6539, 0.9539], ["Mg", 0.8304, 0.4679, 0.5875], ["O", 0.8536, 0.0426, 0.0387], ["Hf", 0.6601, 0.6984, 0.4752], ["Mg", 0.6629, 0.9864, 0.8106], ["Mg", 0.2022, 0.6016, 0.9151], ["O", 0.0929, 0.613, 0.4768], ["O", 0.3459, 0.4931, 0.5536], ["O", 0.374, 0.6842, 0.9236], ["Mg", 0.7641, 0.1953, 0.9901], ["O", 0.4517, 0.7844, 0.1404], ["O", 0.9069, 0.0235, 0.7418], ["Hf", 0.4952, 0.1504, 0.9525], ["Mg", 0.4576, 0.5199, 0.9448], ["Mg", 0.4833, 0.8523, 0.3176], ["Mg", 0.1353, 0.2793, 0.8839], ["O", 0.7067, 0.8424, 0.179], ["O", 0.5215, 0.334, 0.6539], ["O", 0.9138, 0.4085, 0.4372], ["Mg", 0.7126, 0.0049, 0.4667], ["O", 0.1355, 0.2464, 0.0533], ["O", 0.4003, 0.0139, 0.5921], ["O", 0.7533, 0.3484, 0.2836], ["O", 0.1568, 0.0861, 0.872], ["O", 0.7687, 0.5836, 0.1871], ["O", 0.9725, 0.2473, 0.8125], ["O", 0.9982, 0.8498, 0.2922], ["Mg", 0.3559, 0.6521, 0.4525], ["Hf", 0.5219, 0.1579, 0.5997], ["Hf", 0.0809, 0.4649, 0.3637], ["Mg", 0.6133, 0.3543, 0.8003], ["O", 0.2878, 0.5517, 0.3231], ["O", 0.4303, 0.1526, 0.7744], ["O", 0.3823, 0.179, 0.0857], ["O", 0.7782, 0.0662, 0.3015], ["O", 0.8228, 0.5906, 0.866], ["O", 0.5181, 0.0197, 0.2694], ["O", 0.1888, 0.3474, 0.2753], ["Hf", 0.3291, 0.6326, 0.1727], ["Hf", 0.1804, 0.8997, 0.2955], ["O", 0.6023, 0.8701, 0.4534], ["O", 0.7725, 0.371, 0.7226], ["Hf", 0.2903, 0.0328, 0.7565], ["Mg", 0.3412, 0.3314, 0.6394], ["Mg", 0.0808, 0.8301, 0.064], ["Mg", 0.7808, 0.8664, 0.0075], ["Mg", 0.2324, 0.0878, 0.03], ["Mg", 0.5188, 0.5099, 0.6126], ["O", 0.0152, 0.8207, 0.6409], ["O", 0.9163, 0.7733, 0.0683]]}, "run_times": ["r²SCAN and HSE06 on the channel in our DFT code, 2 runs (3 to 12 atoms): 8 to 30 s each on 16 vCPUs (AMD EPYC, Intel Xeon).", "melt, quench and vibrations of the glass with PET-MAD, 6 runs (115 atoms): 2,476 to 5,601 s each on 4 vCPUs (AMD EPYC).", "r²SCAN relaxation of the glass in our DFT code, 6 runs (115 atoms): 113 to 581 s each on 16 vCPUs (AMD EPYC, Intel Xeon).", "levels of the glass in our DFT code, once with HSE06 and twice with dielectric-dependent PBE0, 6 runs (115 atoms): 352 to 670 s each on 16 vCPUs (AMD EPYC, Intel Xeon).", "melt and quench of the film with PET-MAD, 16 runs (141 atoms): 2,370 to 2,700 s each on 4 vCPUs (AMD EPYC).", "relaxation of the sheet on the film with PET-MAD and D3, 16 runs (177 atoms): 572 to 743 s each on 4 vCPUs (AMD EPYC).", "r²SCAN+rVV10 relaxation of the stack in our DFT code, 16 runs (177 atoms): 87 to 175 s each on 16 vCPUs (AMD EPYC, Intel Xeon)."]}